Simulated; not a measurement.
{"property": "capture of carriers at a defect's level", "host": "α-Al₂O₃", "formula": "Al2O3", "space_group": "R-3c", "defect": "C on a site of O next to an interstitial Cu", "symbol": "C_O–Cu_i", "level": "(-2/-3)", "method": "Every value is calculated by DFT, and not measured, in our plane-wave PAW DFT code. Each is under its method's name: the screened hybrid HSE06; DD-r²SCAN, which is r²SCAN with a share of 1/ε∞ = 0.322 of unscreened exact exchange; the middle-range hybrid HISS; or plain r²SCAN, whose gap is too narrow. The cell has 190 sites, on r²SCAN's lattice, with one mean-value k-point and smooth cutoffs centred on 510 eV (HSE06 and HISS) and 540 eV (DD-r²SCAN and r²SCAN). Each charge's start came from a search of many sites, shapes and spins in r²SCAN and HSE06, on an earlier build. HSE06 relaxed those starts. To find two states that a downhill path joins, one charge's structure is then given the other charge and relaxed. Each method relaxed both states at those spins, and followed each along the line through the minima, with closed shells kept unpolarised. Lower electronic states were searched for at both minima's structures, and not at the other points. The points take a looser SCF tolerance than the default, which moved a test's energy by under 0.2 meV. Where the carrier leaves its orbital on the defect, the difference of the two curves is extended as a straight line. Levels have Kumagai and Oba's correction (Phys. Rev. B 89, 195205), and count from that method's own band edges. The ions beyond the cell are added, as a second vibration that a point charge displaces, to the relaxation energies, Huang–Rhys factors, light, barriers and cross-sections. Cross-sections follow Alkauskas, Yan and Van de Walle (Phys. Rev. B 90, 075202), on each method's anharmonic curves. All take HSE06's electron–phonon coupling with the bands within 26 meV of the edge, uncorrected for the cell's charge, and a point charge's Sommerfeld factor at HSE06's harmonic mean mass. That analysis is by our own code. There is no spin–orbit coupling, dispersion term, vibrational entropy or narrowing of the gap by vibrations.", "lab_check": {"result": "This kind missed most of the marks that were set before it was compared with measurements. Only its levels passed. The figures are HSE06's, mostly for Si, Ge and GaN, and no gate oxide or silicon nitride was checked.", "levels": "Passed in HSE06 and DD-r²SCAN, and missed in the other two. 55 of 57 were found, and missed by 0.13 eV on average (10% of the gap), and by up to 0.67. DD-r²SCAN's missed by 0.13, HISS's by 0.18 and r²SCAN's by 0.28. Differences within a host missed by 0.14 eV, which is 90% of their mean size, though those over 0.2 eV had the right sign in 93% of pairs. The only three in oxides (Ga₂O₃ and ZnO) were all about 0.4 eV too shallow (34 to 71% of their depth). HSE06's gaps of GaN and AlN are 8% too narrow, and the other hybrids' 5 to 16% too wide. Oxides' gaps may be further off.", "relaxation_energies": "Missed. 20 were too large by 0.17 eV on average (53% of the measured mean), as an offset and not a factor, and the other hybrids' were larger still. In GaN about 0.07 eV of that comes from how the measured ones are defined. Changes within a host were good to 28%, and those over 0.1 eV had the right sign in 96% of pairs. Ten phonon energies were 37% too low, largely as they leave out the ions beyond the cell.", "light": "Missed. All 16 energies were too low, by 0.45 eV on average (17%; DD-r²SCAN's missed by 12% and HISS's by 11%) and by up to 1.3 in ZnO, though changes over 0.2 eV within a host all had the right sign. Ten widths in GaN were within 11% on average, but their order was unreliable.", "cross_sections": "Missed badly. 30 of 44 got a value. The 16 that release under three times their relaxation energy were off by a median factor of 10, and by up to 10⁵. The other 14 were off by a median factor of about 6,000, and by up to 10¹⁰ or more, nearly all too low, as were all 7 at attractive centres.", "barriers": "Missed. The cross-sections' own had a value for only 11, which missed by 0.02 eV on average, or as much as their size. Of the 16 classical barriers on the curves, 8 were under 0.1 eV, and the rest were 0.12 to 2.3 eV. So a high barrier or a small cross-section here doesn't show that the real capture is slow."}, "known_error": "A random sample, of 69 levels of 25 defects, was repeated in HSE06 in a cell about twice as large, at one k-point. In gaps over 2 eV the levels moved by 0.3% of the gap on average, the relaxation energies by 1.5% of their mean and the barriers by 5% of theirs. In narrower gaps those were 1.3%, 7% and 27%, the last mostly in a few cases. Cross-sections typically moved under twofold, but at worst by over 10⁵ (in Ge). By the later, fuller set of those repeats, about one in nine distances between the minima, and one in seven Huang–Rhys factors, moved by 10% or more. Searching 26 crossings in all coordinates changed their barriers by about 20% of their mean, and lowered 5 by over 0.1 eV. In a small cell, VASP's HSE06 repeated 172 sums of the two relaxation energies to 0.3% of their mean in the wider gaps, and to 0.5% in the narrower. In one more it ended in another electronic state, and was 55% higher. A barrier that rests on an extended curve is rough. Searching 61 defects again, with three times the random moves, found a lower state at 7 of their 183 stable charges (4%).", "definitions": "Q is the mass-weighted distance along the straight line from the higher charge's minimum (x = 0) to the lower's (x = 1). A charge's relaxation energy is its energy at the other's structure above its own minimum. Its phonon energy is from the cell's curvature along Q about that minimum, and its Huang–Rhys factor counts the phonons in its relaxation. A barrier on the curves is the least classical energy at which the two states meet, with the carrier at its band's edge. Tunnelling or a crossing off the line can make a real activation energy far lower, and a repulsive centre's field adds to it. Marcus's is (released − λ)²/4λ, for the mean relaxation energy λ, where the two are within twofold. A capture is inverted if it releases more than the final charge's relaxation energy. Light's energies are vertical ones, between the level and that band's edge. They're given where they lie in the gap and both charges keep the carrier on the defect, and don't show that it glows. A width is at half height, for a Gaussian. It takes one vibration along the line for all those in the cell, and so is narrower than they would give wherever soft and stiff ones both take part. A cross-section is for direct capture by many phonons alone, into one final structure, and is the coefficient over √(3kT/m), with the density-of-states mass. It leaves out capture through excited or hydrogen-like states, other vibrations, Auger capture and light, so a real one can be far larger. The carrier is taken to be in its band, though many oxides trap holes by themselves. A host's atom between the sites, with an empty site beside it, has sometimes just swung aside by about 1 Å, with its bonds whole. A small v is a vacancy.", "notes_with_values_in_HSE06_unless_they_name_another_method": ["Some of these results are doubtful; see the notes after them."], "band_gap_eV": {"HSE06": 8.11, "DD-r²SCAN": 10.15, "HISS": 9.45, "r²SCAN": 7.15}, "level_above_valence_band_eV": {"HSE06": 7.16, "DD-r²SCAN": 8.4, "HISS": 7.91, "r²SCAN": 6.43}, "distance_between_the_minima_u½Å": {"HSE06": 4.03, "DD-r²SCAN": 4.19, "HISS": 4.13, "r²SCAN": 4.05}, "longest_move_of_an_atom_Å": {"HSE06": 0.53, "DD-r²SCAN": 0.54, "HISS": 0.53, "r²SCAN": 0.54}, "part_of_each_relaxation_energy_from_ions_beyond_the_cell_eV": 0.39, "states": [{"charge": -2, "net_spin_μB": 1, "structure_in_HSE06": "One Cu lies between the sites, with 1 C at 1.93 Å, 5 O at 2.04 to 2.53 Å and 5 Al at 2.18 to 2.56 Å. One C lies on a 4-fold site of O, with 4 Al at 1.88 to 1.95 Å and 1 Cu at 1.93 Å. Those two atoms are 1.93 Å apart. Of the host's other atoms, these have drawn apart: Al–O from 1.97 to 2.72 Å.", "relaxation_energy_eV": {"HSE06": 1.94, "DD-r²SCAN": 2.11, "HISS": 2.1, "r²SCAN": 1.89}, "phonon_energy_meV": {"HSE06": 31, "DD-r²SCAN": 33, "HISS": 33, "r²SCAN": 30}, "Huang_Rhys_factor": {"HSE06": 54.0, "DD-r²SCAN": 56.0, "HISS": 56.0, "r²SCAN": 53.0}}, {"charge": -3, "net_spin_μB": 0, "structure_in_HSE06": "One O lies between the sites, with 4 Al at 1.79 to 1.98 Å and 2 O at 2.17 to 2.22 Å. One Cu lies between the sites, with 1 C at 1.95 Å, 4 O at 2.04 to 2.51 Å and 5 Al at 2.16 to 2.53 Å. One C lies on a 4-fold site of O, with 4 Al at 1.88 to 1.96 Å and 1 Cu at 1.95 Å. A 4-fold site of O is empty, 1.22 Å from the O, 1.44 Å from the Cu and 2.79 Å from the C.", "relaxation_is_a_rough_one_from_an_extended_curve_in": "HSE06 and r²SCAN", "relaxation_energy_eV": {"HSE06": 2.18, "DD-r²SCAN": 2.42, "HISS": 2.49, "r²SCAN": 2.01}, "phonon_energy_meV": {"HSE06": 49, "DD-r²SCAN": 49, "HISS": 50, "r²SCAN": 49}, "Huang_Rhys_factor": {"HSE06": 40.0, "DD-r²SCAN": 45.0, "HISS": 46.0, "r²SCAN": 36.0}}], "electron_capture": {"reaction": "C_O–Cu_i(-2) + e⁻ → C_O–Cu_i(-3)", "centre": "repulsive", "energy_released_eV": {"HSE06": 0.95, "DD-r²SCAN": 1.75, "HISS": 1.54, "r²SCAN": 0.72}, "barrier_on_the_curves_eV": {"DD-r²SCAN": 0.08}, "Marcus's_barrier_eV": {"HSE06": 0.15, "DD-r²SCAN": 0.03, "HISS": 0.06, "r²SCAN": 0.19}, "absorbed_light_that_frees_the_carrier_eV": {"HSE06": 2.89, "DD-r²SCAN": 3.87, "HISS": 3.64, "r²SCAN": 2.61}, "direct_multiphonon_cross_section_at_300_K_cm²": {"HSE06": 9.2e-21, "DD-r²SCAN": 3.7e-18, "HISS": 4.4e-19, "r²SCAN": 8.2e-22}, "its_range_among_the_hybrids_in_decades": 2.6, "in_HSE06": {"coupling_eV_per_u½Å": 0.1, "coupling_taken_at": "C_O–Cu_i(-3)", "Sommerfeld_factor_at_300_K": 0.00023, "coefficient_at_300_K_cm³_per_s": 1.7e-13, "cross_section_cm²": {"150 K": 1.1e-23, "450 K": 2.2e-19}, "its_activation_energy_near_300_K_eV": 0.22}}, "hole_capture": {"reaction": "C_O–Cu_i(-3) + h⁺ → C_O–Cu_i(-2)", "centre": "attractive", "energy_released_eV": {"HSE06": 7.16, "DD-r²SCAN": 8.4, "HISS": 7.91, "r²SCAN": 6.43}, "barrier_rests_on_an_extended_curve_in": "HSE06, DD-r²SCAN, HISS and r²SCAN", "barrier_on_the_curves_eV": {"HSE06": "over 2.5", "DD-r²SCAN": "over 2.5", "HISS": "over 2.5", "r²SCAN": "over 2.5"}, "Marcus's_barrier_eV": {"HSE06": "over 2.5", "DD-r²SCAN": "over 2.5", "HISS": "over 2.5", "r²SCAN": "over 2.5"}, "emitted_light_eV": {"HSE06": 5.22, "DD-r²SCAN": 6.28, "HISS": 5.81, "r²SCAN": 4.54}, "its_width_at_0_K_eV": {"HSE06": 0.63, "DD-r²SCAN": 0.64, "HISS": 0.65, "r²SCAN": 0.62}, "doubts_on_the_cross_section": "In HSE06 the capture releases over three times its relaxation energy, where one vibration gives far too little, and other routes usually take over. An attractive centre often captures much faster through its hydrogen-like states.", "direct_multiphonon_cross_section_at_300_K_cm²": {"HSE06": "under 1e-24", "DD-r²SCAN": "under 1e-24", "HISS": "under 1e-24", "r²SCAN": "under 1e-24"}, "in_HSE06": {"coupling_eV_per_u½Å": 0.051, "coupling_taken_at": "C_O–Cu_i(-3)", "Sommerfeld_factor_at_300_K": 46.0}}, "agreement_between_methods": {"the_level_lies": {"in the gap's upper half": "HSE06, DD-r²SCAN, HISS and r²SCAN"}, "the_lower_barrier_on_the_curves_is": {"the electron's": "HSE06, DD-r²SCAN, HISS and r²SCAN"}, "the_electron's_capture_is": {"not inverted": "HSE06, DD-r²SCAN, HISS and r²SCAN"}, "the_hole's_capture_is": {"inverted": "HSE06, DD-r²SCAN, HISS and r²SCAN"}, "range_of_λ_among_the_hybrids_as_percent_of_its_mean": 11}, "atoms_in_HSE06": {"orbital_that_takes_the_carrier": "By Löwdin's projections at x = 0.4 and one k-point, which can make like atoms differ, it has 23% on Al6 (mostly p), 14% on Al7 (mostly p), 13% on Cu1 (mostly s), 11% on O2 (mostly p), 6% on O3 (mostly p) and 6% on O4 (mostly p), and 3% on the half of the atoms that is furthest from the defect.", "bonds_and_near_distances_that_change_most_Å_from_-2_to_-3": ["O2–Al8 2.724 → 1.893", "O3–Al7 2.124 → 2.475", "O2–Cu1 2.132 → 2.468", "O5–Al7 2.077 → 2.397", "Al7–O4 2.066 → 2.380", "Al8–O6 2.020 → 2.295"], "columns": "atom | place at x = 0, in Å from the defect's middle | move to x = 1, in Å | moments at x = 0 and 1, in μB | Bader charges likewise", "nearest_atoms": ["Cu1 | -0.11 -0.82 0.50 | 0.03 -0.12 -0.09 | 0.17 0.00 | -0.09 -0.81", "C1 | 0.11 0.82 -0.50 | -0.02 -0.04 0.02 | 0.01 0.00 | -2.77 -2.76", "Al1 | 1.82 0.77 0.27 | -0.01 -0.04 -0.01 | 0.01 0.00 | 2.52 2.52", "Al2 | -0.61 2.07 -1.76 | 0.01 0.00 0.01 | 0.00 0.00 | 2.55 2.55", "Al3 | -0.54 2.06 0.84 | 0.00 -0.02 0.01 | 0.00 0.00 | 2.54 2.54", "Al4 | -0.68 -0.59 -1.59 | -0.05 0.01 -0.03 | 0.01 0.00 | 2.53 2.52", "O1 | 1.18 -0.59 2.06 | -0.05 0.01 -0.05 | 0.08 0.00 | -1.68 -1.69", "O2 | 0.06 -2.27 -1.05 | -0.12 -0.17 -0.49 | 0.14 0.00 | -1.68 -1.75", "O3 | -1.42 -2.11 1.78 | -0.09 0.06 0.16 | 0.06 0.00 | -1.71 -1.70", "Al5 | -0.63 -0.61 2.71 | -0.02 -0.01 0.00 | 0.01 0.00 | 2.57 2.57", "Al6 | 1.81 -2.04 1.02 | -0.09 -0.09 0.01 | 0.19 0.00 | 2.40 2.46", "Al7 | -0.56 -3.33 0.28 | 0.09 0.12 -0.26 | 0.07 0.00 | 2.56 2.41", "O4 | 0.86 -3.46 1.78 | 0.07 -0.01 0.15 | 0.07 0.00 | -1.77 -1.75", "O5 | -1.35 -4.63 1.69 | -0.01 -0.01 0.04 | 0.00 0.00 | -1.72 -1.72", "Al8 | -0.60 -3.35 -3.46 | 0.08 0.14 0.25 | 0.00 0.00 | 2.59 2.58", "O6 | -2.09 -3.40 -4.83 | -0.03 0.01 -0.02 | 0.00 0.00 | -1.72 -1.72"]}, "curves_in_HSE06": {"columns": "x | Q in u½Å | the cell's energy in eV above its own minimum, of C_O–Cu_i(-2) | of C_O–Cu_i(-3). Brackets mark a point that the curve leaves out, as one charge's electrons are changing their state there or before it, and a dash one that wasn't obtained.", "points": ["-1.09 | -4.39 | 2.728 | –", "-0.83 | -3.34 | 1.430 | (3.355)", "-0.55 | -2.20 | 0.604 | (2.570)", "-0.28 | -1.14 | 0.160 | (2.135)", "0.00 | 0.00 | 0.000 | (1.688)", "0.20 | 0.81 | 0.071 | 1.295", "0.40 | 1.61 | 0.270 | 0.863", "0.60 | 2.42 | 0.576 | 0.456", "0.80 | 3.22 | 0.987 | 0.138", "1.00 | 4.03 | 1.546 | 0.000", "1.21 | 4.88 | 2.461 | 0.257", "1.31 | 5.28 | 3.109 | 0.642", "1.43 | 5.76 | (4.183) | 1.465", "1.53 | 6.17 | – | 2.680"]}, "host_crystal": {"primitive_cell_Å": ["-4.7596 0.0000 0.0000", "2.3798 -4.1219 0.0000", "-2.3798 1.3740 4.3321"], "supercell_matrix": [[-2, -3, -1], [0, 2, -1], [3, 0, -1]], "nearest_image_Å": 12.7, "means_over_directions_in_r²SCAN": {"optical_permittivity": 3.1, "static_permittivity": 10.1, "mean_longitudinal_optical_phonon_meV": 108}, "masses_of_one_band_and_valley_in_HSE06": {"electron": {"density_of_states": 0.38, "harmonic_mean": 0.38}, "hole": {"density_of_states": 2.1, "harmonic_mean": 0.9}}}, "notes_on_the_results": {"notes_with_values_in_HSE06_unless_they_name_another_method": ["This C_O–Cu_i(-2) lies 0.23 eV above the lowest that was found at that charge, and so is metastable. The level between the two charges' lowest states is at 7.40 eV from the valence band's edge.", "C_O–Cu_i(-2) is never the lowest charge (a negative U), by at least 0.54 eV: -1 and -3 are equal at 7.93 eV from the valence band's edge."]}, "run_times": ["HSE06 relaxation and search for lower electronic states in our DFT code, 4 runs (191 atoms): 24 to 28 s each on one H100.", "HSE06 in our DFT code: both charges' relaxations, the points of both curves, and the searches for lower electronic states (191 atoms): 166 s on one H100.", "HSE06 relaxation of the perfect supercell, and band edges in the primitive cell, in our DFT code (190 atoms): 22 s on one H200.", "HSE06 electron–phonon couplings with the band edges in our DFT code (191 atoms): 125 s on one H100.", "DD-r²SCAN in our DFT code: both charges' relaxations, the points of both curves, and the searches for lower electronic states (191 atoms): 235 s on one H100.", "DD-r²SCAN relaxation of the perfect supercell, and band edges in the primitive cell, in our DFT code (190 atoms): 14 s on one H200.", "HISS in our DFT code: both charges' relaxations, the points of both curves, and the searches for lower electronic states (191 atoms): 248 s on one H100.", "HISS relaxation of the perfect supercell, and band edges in the primitive cell, in our DFT code (190 atoms): 28 s on one H200.", "r²SCAN in our DFT code: both charges' relaxations, the points of both curves, and the searches for lower electronic states (191 atoms): 862 s on 32 vCPUs (AMD EPYC 9755).", "r²SCAN relaxation of the perfect supercell, and band edges in the primitive cell, in our DFT code (190 atoms): 12 s on 32 vCPUs (AMD EPYC)."]}